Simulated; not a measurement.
{"formula": "K2PtCl4", "space_group": "P4/mmm", "property": "barrier to an ion's migration", "of": {"ion": "K", "charge": 1, "mechanism": "vacancy", "path": "the easiest"}, "method": {"name": "HSE06 in a supercell, on paths from nudged elastic bands in the learned potential PET-MAD", "program": "The DFT code, with UPET 0.3.1 and ASE 3.30 for the paths", "known_error": "In our tests on 21 barriers of charged defects in insulators, nearly all of them vacancies, HSE06 missed the measured one by 0.16 eV on average and was too low in 17, where r²SCAN missed by 0.13 eV."}, "notes": ["The barrier is the least energy, above the lowest form of one isolated vacancy, at which the hops that were found join into an endless path. The energy to make the vacancy, its binding to other defects, and zero-point motion are left out.", "The supercell has 56 atoms and repeats every 12.7 Å, with the crystal's lattice held. The vacancy is made by removing K⁺, against a uniform background charge, so no polaron goes with it. The lattice is r²SCAN+rVV10's, and HSE06's own could give another barrier. Nothing is added to HSE06 for the dispersion forces that the ground state's method has. The potential has no notion of charge, so its own energies may be those of another charge.", "The potential's own figures, the neighbours at the saddle and the size corrections come from structures that the learned potential PET-MAD relaxed and DFT didn't. The potential was trained on r²SCAN, and has no notion of charge.", "Each energy has its own size correction, for the strain between the defect and its periodic copies, which the potential finds in a cell of 224 atoms.", "HSE06 samples the supercell's whole zone with one special k-point.", "The search follows a limited number of forms and hops, and can miss a lower path.", "Fixed settings of the search for hops, unless a run says otherwise: BFGS relaxes the defect's forms to 0.015 eV/Å or for 150 steps, whichever comes first. Each hop is first relaxed halfway along, in up to 5 of the roomiest ways past the atoms in between. Only hops that may bear on a barrier, and a few more, get a band, by one of those ways. Another way gets one only if its middle lies below that band's top, so a lower way can be missed. A band starts with 5 to 9 images between its ends, and has springs of 1 eV/Å² and the improved tangent. FIRE moves it to 0.3 eV/Å or for 25 steps, and then, with its top image climbing and looser limits for the others, to 0.04 eV/Å or for 80 steps. A band that passes a resting place is split there. A top image that hasn't settled is then moved on its own, by BFGS. A hop is given up if its ends relax to other places, if over 0.12 eV/Å is left on its top image, or if an atom jumps over 2.2 Å between images. In a larger cell BFGS relaxes each form and saddle to 0.01 eV/Å or for 110 steps, with a saddle kept from moving along its unstable mode, or along its band if none is found. It counts as lost there if its fastest atom's distance to one of its 4 nearest neighbours changes by over 0.3 Å. Any band still running 120 minutes into the search is stopped, and so is any relaxation at 180 minutes.", "Fixed settings of the denser bands in PET-MAD: up to 12 hops that still have no saddle, and may decide the easiest path or the barrier that was asked for, get such bands from two starts, and keep the lower. Those have 7 to 35 images between their ends, whatever number the run has set, and springs of 5 eV/Å². FIRE moves them whole for up to 250 steps, and only then do their top images climb, by BFGS. They are given up 220 minutes into the search, and in this potential the search's other two limits on time are 180 minutes longer than usual.", "Fixed settings of DFT's correction of a hop: it takes up to 10 quasi-Newton steps, which start from the potential's force constants and move no atom over 0.2 Å. They end once the next is predicted to change the energy by under 0.02 eV, or 0.06 after the last that is allowed, and that change is added. A saddle whose first forces reach 0.15 eV/Å (rms) is also tested by a step off it, if any step is left. HSE06 takes its own such steps after the semilocal functional's, from that one's geometry and force constants wherever it has settled the cell.", "The values leave out spin–orbit coupling.", "The remaining notes are on the crystal's structure and ground state.", "In our tests on compounds of Rh, Ir, Pd, Pt or Au with oxygen or a halogen, the gap in r²SCAN+rVV10 was typically 30 to 50% narrower than HSE06's, which may itself be too wide.", "With spin–orbit coupling a gap in r²SCAN+rVV10 is usually too narrow, so it needn't be nearer the real one than the gap without."], "caution": "Some of these results are doubtful; see the notes after them.", "structure": {"cell": {"a": 6.958, "c": 4.045}, "sites": [["K", "2e", 0, 0.5, 0.5], ["Pt", "1a", 0, 0, 0], ["Cl", "4j", 0.2351, 0.2351, 0]], "relaxed_in": "r²SCAN+rVV10", "starting_structure": "a measured one from the Crystallography Open Database"}, "values": {"barrier_eV": 0.51, "path_crosses_the_crystal": "in the ab plane", "hops_calculated_in_DFT": [{"between": "two K sites", "length_Å": 4.92, "direction": "along ⟨110⟩", "saddle_above_the_lowest_form_eV": 0.51}], "neighbours_of_the_moving_ion": {"at_the_limiting_saddle": "4 Cl at 2.92 to 3.08 Å, 2 more Cl at 4.08 Å and 4 Pt at 4.35 to 4.82 Å", "nearest_other_atom_there": "K at 4.25 Å", "nearest_Cl_there_had_they_not_moved": "2.52 to 3.05 Å", "nearest_Cl_when_it_is_on_its_lattice_site": "8 at 3.19 Å"}, "size_correction_in_the_barrier_eV": 0.0, "by_the_learned_potential_alone": {"barrier_eV": 0.58, "energies_along_the_limiting_hop_without_size_correction_eV": [0.0, 0.16, 0.44, 0.58, 0.55, 0.5, 0.55, 0.58, 0.45, 0.18, 0.0], "limiting_hop_bows_by_Å": 1.8}}, "ground_state": {"method": "r²SCAN+rVV10", "program": "dft", "energy_above_hull_meV_per_atom": 16, "magnetic_order": "none"}, "notes_on_the_results": {"notes": ["For the vacancy and the saddle, DFT's energy is that of a structure which the potential relaxed and DFT didn't, since DFT's forces on it were already small.", "In the potential, and before any correction for the cell's size, the limiting hop has a resting place on the way, 0.08 eV below the saddle.", "For comparison, r²SCAN+rVV10 by the DFT code puts the limiting saddle 0.58 eV above the same form of the vacancy, with the same correction for the cell's size, where HSE06 has 0.51. r²SCAN+rVV10's forces were already small for the vacancy and the saddle, which it left as the potential had relaxed them.", "On the vacancy and the saddle as the potential had relaxed them, HSE06 found forces of 0.05 and 0.05 eV/Å (rms), for which the change from relaxing, under 0.02 eV, was only estimated.", "Of 2 candidate hops, the potential has a finished band for each. With no correction for the cell's size, it has the limiting hop's top at 0.58 eV. The lowest hop that this calculation left to the potential is one of 4.04 Å along c, with its top at 0.95 eV.", "HSE06's barrier was sought only for the easiest path. In the semilocal functional, the easiest path takes 0.58 eV, and joining hops into one network in all three directions takes 0.82 eV, by a calculation that rests partly on structures which only the potential relaxed.", "To the potential this lattice is squeezed, with a mean pressure of 0.5 GPa, which can shift its own values.", "In the supercell the potential has 0.58 eV for the saddle that limits its own easiest path, and on the same structures, with no atom moved, a second potential, PET-OMat, has 0.52 eV."]}, "run_times": {"this_property": ["HSE06 single point, 3 runs: from 7 s (7 atoms, 45 k-points) to 53 s (55 atoms, 1 k-point, charged cell) on 16 vCPUs (AMD EPYC), summing to 95 s.", "The learned potential PET-MAD, relaxations and nudged elastic bands for a vacancy's hops, then single points of the smaller cell in PET-OMat (55 atoms, at least 2 paths, minima and saddles relaxed again with 223 atoms): 2.0 min on 16 vCPUs (AMD EPYC).", "The learned potential PET-MAD, finite-difference Hessian to precondition DFT's steps, 2 runs (55 atoms): 53 s each on 4 vCPUs (AMD EPYC).", "r²SCAN+rVV10 single point, 2 runs (55 atoms, 1 k-point, charged cell): 29 to 30 s each on 4 vCPUs (AMD EPYC).", "Together these used 68 vCPU-minutes."]}}